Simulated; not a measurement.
{"formula": "CsAlCr2O8", "space_group": "C2/m", "property": "spin–orbit splittings at the band edges", "method": {"name": "r²SCAN with spin–orbit coupling", "program": "dft", "known_error": "In our tests on 11 semiconductors with no atom heavier than tellurium, r²SCAN's split-off energies were typically 5% under the measured ones (in Carrier and Wei, arXiv:cond-mat/0403409), while its gaps are usually too narrow, and its spin splittings have had only one test against measurement (Sakano et al., arXiv:1205.3005)."}, "notes": ["The bands, and so the gap, were made self-consistent with spin–orbit coupling, with no atom moved.", "The crystal has an inversion, which with time reversal keeps every level twofold, so no band's spins are split.", "Coordinates of k are in the reciprocal axes of the conventional cell.", "The remaining notes are on the crystal's structure and ground state.", "In a chromate or an alkali metal's vanadate, the gap in r²SCAN can be too wide, as four were by 15 to 23% in our tests."], "values": {"r²SCAN_gap_without_the_coupling_eV": 2.65, "r²SCAN_gap_with_the_coupling_eV": 2.65, "valence_top_at": "zone-boundary point k = (0, 0, 0.5)", "conduction_bottom_at": "Γ", "valence_spin_splitting_meV": 0, "valence_spin_splitting_coefficient_α_eV_Å": 0, "conduction_spin_splitting_meV": 0, "conduction_spin_splitting_coefficient_α_eV_Å": 0}, "structure": {"cell": {"a": 8.734, "b": 5.359, "c": 8.422, "beta": 94.9}, "sites": [["Cs", "2a", 0, 0, 0], ["Al", "2c", 0, 0, 0.5], ["Cr", "4i", 0.3684, 0, 0.6848], ["O", "4i", 0.2126, 0, 0.5631], ["O", "4i", 0.3276, 0, 0.8666], ["O", "8j", 0.029, 0.2461, 0.3449]], "relaxed_in": "r²SCAN", "starting_structure": "a guess, made by putting other elements into another crystal's structure, and relaxing or resizing it with learned potentials"}, "ground_state": {"method": "r²SCAN", "program": "dft", "energy_above_hull_meV_per_atom": 0, "magnetic_order": "none"}, "notes_on_the_results": {"notes": ["Without the coupling, neither edge is a threefold level that lies clear of the other bands, so no split-off energy is given."]}, "run_times": {"this_property": ["r²SCAN+SOC single point with band energies (12 atoms, 50 k-points, with a search for the band edges over many further k-points): 10 s on 16 vCPUs (Intel Xeon)."]}}